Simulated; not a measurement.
{"formula": "LaCoGeSi2", "space_group": "I4mm", "property": "plasma frequency and Fermi velocity", "method": {"name": "r²SCAN", "program": "The DFT code and BoltzTraP2 26.3.1", "known_error": "In our tests on 28 metals, its plasma frequencies missed the measured ones by 13% in the median and were mostly too high, most of all in the magnets Fe and FeSn, at 1.7 and 2.6 times the measured."}, "notes": ["BoltzTraP2 interpolated the bands from 264 irreducible k-points. The sums over the Fermi surface are at 300 K, without spin–orbit coupling. The plasma frequency is Drude's, unscreened. All electrons are taken to have one mean free path λ, which isn't calculated. Correlations that make electrons heavier are left out.", "The remaining notes are on the crystal's structure and ground state.", "r²SCAN puts the magnetic metals Cr, Fe and Co too low in energy beside many of their compounds, so one that has been made can seem unstable, most of all where that element is among its competing phases."], "structure": {"cell": {"a": 4.207, "c": 9.795}, "sites": [["La", "2a", 0, 0, 0], ["Co", "2a", 0, 0, 0.334], ["Ge", "2a", 0, 0, 0.5742], ["Si", "4b", 0, 0.5, 0.244]], "relaxed_in": "r²SCAN", "starting_structure": "a calculated one from the Open Quantum Materials Database"}, "values": {"plasma_frequency_eV": 3.44, "rms_fermi_velocity_1e5_m_per_s": 4.68, "resistivity_times_mean_free_path_1e-16_ohm_m2": 20.7, "lowest_plasma_frequency_eV": 3.18, "highest_plasma_frequency_eV": 3.56, "resistivity_times_mean_free_path_along_best_axis_1e-16_ohm_m2": 20.1, "resistivity_times_mean_free_path_along_worst_axis_1e-16_ohm_m2": 21.0}, "ground_state": {"method": "r²SCAN", "program": "dft", "energy_above_hull_meV_per_atom": 44, "magnetic_order": "none"}, "notes_on_the_results": {"notes": ["The plasma frequency is 3.56 eV in the ab plane and 3.18 along c, with a root mean square of 3.44. On their own k-mesh, these sums have 0.36 states per eV and atom at the Fermi level.", "The resistivity times λ is 21.0 × 10⁻¹⁶ Ω m² in the ab plane and 20.1 along c, with a harmonic mean of 20.7."]}, "run_times": {"this_property": ["r²SCAN single point with band energies, 3 runs (5 atoms, 512 k-points): from 19 s (bands at 89 k-points) to 31 s (bands at 264 k-points) on 4 vCPUs (AMD EPYC), summing to 77 s.", "BoltzTraP2, band interpolation and Boltzmann transport, 2 runs (5 atoms, 3 bands): 6 s (89 irreducible k-points) and 6 s (264 irreducible k-points) on 4 vCPUs (AMD EPYC).", "Together these used 5.9 vCPU-minutes."]}}